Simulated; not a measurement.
{"formula": "Ca2MnScO6", "space_group": "P2_1/c", "property": "plasma frequency and Fermi velocity", "method": {"name": "r²SCAN+U (U = 1.7 eV on Mn)", "program": "The DFT code and BoltzTraP2 26.3.1", "known_error": "In our tests on 28 metals, its plasma frequencies missed the measured ones by 13% in the median and were mostly too high, most of all in the magnets Fe and FeSn, at 1.7 and 2.6 times the measured."}, "notes": ["BoltzTraP2 interpolated the bands from 5113 irreducible k-points. The sums over the Fermi surface are at 300 K, without spin–orbit coupling. The plasma frequency is Drude's, unscreened. All electrons are taken to have one mean free path λ, which isn't calculated. Correlations that make electrons heavier are left out.", "These figures depend on the U, and this method can leave a real Mott insulator metallic.", "These are the figures of the magnetic order that is given, and can change much with that order.", "The remaining notes are on the crystal's structure and ground state.", "r²SCAN+U can choose the wrong magnetic order, or give one to a crystal that really has none."], "caution": "The crystal's structure or ground state is in some doubt; see the notes after the results.", "values": {"plasma_frequency_eV": 0.92, "rms_fermi_velocity_1e5_m_per_s": 0.71, "resistivity_times_mean_free_path_1e-16_ohm_m2": 46.0, "lowest_plasma_frequency_eV": 0.73, "highest_plasma_frequency_eV": 1.18, "resistivity_times_mean_free_path_along_best_axis_1e-16_ohm_m2": 31.3, "resistivity_times_mean_free_path_along_worst_axis_1e-16_ohm_m2": 64.3, "spin_polarisation_of_current_percent": 100}, "structure": {"cell": {"a": 5.404, "b": 5.523, "c": 9.329, "beta": 125.16}, "sites": [["Ca", "4e", 0.2355, 0.0486, 0.7497], ["Mn", "2a", 0, 0, 0], ["Sc", "2d", 0.5, 0, 0.5], ["O", "4e", 0.1478, 0.2224, 0.4521], ["O", "4e", 0.2339, 0.7001, 0.456], ["O", "4e", 0.3262, 0.0226, 0.2371]], "relaxed_in": "r²SCAN+U (U = 1.7 eV on Mn)", "starting_structure": "a calculated one from the Alexandria database"}, "ground_state": {"method": "r²SCAN+U", "program": "dft", "energy_above_hull_meV_per_atom": 77, "magnetic_order": "ferromagnetic"}, "notes_on_the_results": {"notes": ["The plasma frequency is 1.18 eV at 18° from the normal to the ab plane, 0.78 along b and 0.73 at 18° from a, with a root mean square of 0.92.", "The resistivity times λ is 31.3 × 10⁻¹⁶ Ω m² at 20° from the normal to the ab plane, 56.6 along b and 64.3 at 20° from a, with a harmonic mean of 46.0.", "The mean plasma frequency is 0.92 eV for the majority spin and 0.01 eV for the minority spin, which add in squares. In these sums the two spins have 0.73 and 0.00 states per eV and atom. With one relaxation time, the current's spin polarisation is 100%, in favour of the majority spin.", "The remaining notes are on the crystal's structure and ground state.", "The crystal comes out as a metal with its U, which suits insulators: a U favours moments, and an order of charges or orbitals that would open a gap can be missed."]}, "run_times": {"this_property": ["r²SCAN+U single point with band energies, 23 runs (20 atoms, 392 k-points, spin-polarised): from 56 s (bands at 102 k-points) to 2.2 min (bands at 320 k-points) on 16 vCPUs (AMD EPYC), summing to 29 min.", "BoltzTraP2, band interpolation and Boltzmann transport, 4 runs (20 atoms, 19 bands): from 5 s (102 irreducible k-points) to 25 s (1,845 irreducible k-points) on 4 vCPUs (AMD EPYC), summing to 44 s.", "BoltzTraP2, band interpolation and Boltzmann transport (20 atoms, 19 bands, 5,113 irreducible k-points): 61 s on 32 vCPUs (AMD EPYC).", "Together these used 8.4 vCPU-hours."]}}